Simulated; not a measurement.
{"step": "H2* + Cl* → HCl* + H*", "covered_by": "Cl*, 15 in the cell, or 11.0 a nm²", "face": "γ-TiAl(110)", "about": "Part of a network of reactions for the thermal atomic layer deposition of TiAl on itself. The slab was cut from the crystal at rev-vdW-DF2's lattice (a = 2.808, c = 4.064 Å), and is 8.4 Å thick, with its lowest 57% of atoms held and Al outermost. Its indices are those of the usual four-atom cell, whose a is √2 times that one. In rev-vdW-DF2 it had the lowest surface energy, by only 1 to 3%, of 8 endings of 5 low-index faces that aren't polar, each in its smallest cell, at chemical potentials midway between those of the film's equilibria with its two neighbouring solids. In rev-vdW-DF2's tests of this slab with Cl, CO and an adatom, a finer k-mesh than the energies' moved an energy of adsorption by up to 0.02 eV (1.3%), a wider cell (where the site was the same) by 0.02 eV (1.4%), and more held layers by 0.09 eV (6.0%), where the percentages are of those energies' mean size. The film is taken to be this form of the crystal, though it may grow in another, or be amorphous. The clean slab has no moment in rev-vdW-DF2, but r²SCAN+rVV10 has a magnetic state that is 5 meV an atom lower, which isn't used.", "method": "Plane-wave PAW DFT in our DFT code. rev-vdW-DF2 made the structures and vibrations, from starts that learned potentials proposed, and r²SCAN+rVV10, optB88-vdW and RPBE are single points on those structures. optB88-vdW is close kin to rev-vdW-DF2, so their agreement shows little. RPBE has no dispersion, so it binds large fragments too weakly, to the slab and to each other. A star marks what is adsorbed. Energies are electronic, with no zero-point energy unless they say so. PET-MAD ran with D3 dispersion. The slab is Al48Ti36, with its lowest 48 atoms held, in a cell of 1.37 nm² by 27.5 Å, with a dipole correction. Its k-mesh is 2×2 shifted for structures and 3×3 for energies, which are extrapolated from a Gaussian smearing of 0.2 eV. Each energy had a search for lower electronic states. rev-vdW-DF2's also tested for a magnet, and the other methods have spin only where it found one. In a bond or a structure the slab's atoms are marked (s) and the layer's (l), and z is from the slab's highest atom under the layer alone. Atoms count as bonded within 1.22 times the sum of their covalent radii plus 0.1 Å, and hollows of different stacking aren't told apart. Wavenumbers are with the slab held still, so by the reduced mass the stretch of a bond to one of its atoms is too low, by up to about half where that atom is much the lighter. The layer is held still too, so the stretch of a heavy atom's bond to one of its light atoms can be several times too low. The layer's copies are spectators, and whatever the equation names is added to them. Every structure has that same count, which stay whole on the slab but are arranged anew, and its energy is taken against the layer alone, as its own search arranged it, which needn't be the lowest way. What is added can squeeze the spectators into the rest of a small cell, which can cost more than on a wide face at this coverage. Only a metal atom that is added, bare or in a complex, may bond to spectators, and not if one of its ligands is their like. Any other bond to one counts as another species, and so as another step. Whether such a layer would form, or last at a process's temperature, isn't tested here. Each reactant and product is at its lowest found, in a cell of its own with the whole layer. But H2* was sought by landing the free molecule, so a lower form may lie behind a barrier. A path may pass through such a form, and the values still count from the given one.", "the_layer_alone_in_rev-vdW-DF2": {"copies_by_their_bonds": {"Cl to 2 Al": 5, "Cl to 1 Al": 4, "Cl to 2 Al and 1 Ti": 3, "Cl to 2 Al and 2 Ti": 3}, "it_rebuilds_the_face": "It moves atoms of the slab by up to about 1.5 Å."}, "search": "The learned potential PET-MAD began 36 scans and 80 guesses with the bonds half made, tried tops in 240 further arrangements of the spectators, and refined the lowest. DFT tried 2 of its lowest paths, and a lower one may exist. Moves between sites, of the spectators too, are taken to be faster than the step.", "known_errors": ["Against 15 barriers of small molecules on Ru, Rh, Ir and NiAl, derived from measurements (three are those of functionals that match molecular beams, one of them RPBE), the mean absolute error was 0.41 eV (46% of the mean size) in rev-vdW-DF2, 0.50 (55%) in r²SCAN+rVV10, 0.35 (39%) in optB88-vdW and 0.16 (18%) in RPBE. On average rev-vdW-DF2 put the 7 from the gas 0.56 eV (77%) too low, the 5 splittings on the surface 0.29 eV (31%) too low and the 3 recombinations 0.28 eV (22%) too high. In rev-vdW-DF2, 29 differences between them of over 0.2 eV (0.87 on average) were 58% off, and 86% had the right sign. So rev-vdW-DF2 missed our pass mark (0.2 eV and 25%, with differences under 50% off and 85% right in sign). RPBE met it. Trends between faces are barely tested. No measured case had a halogen, a precursor or a large ligand, or was on Mo or a silicide.", "That check is of clean faces. Among spectators only two values were checked, water's binding among O on Ru and CO's barrier to burning among O on Rh (with 0.44 of a layer, against the measured 0.5), and the mean absolute error was 0.18 eV (20% of the mean size) in rev-vdW-DF2, 0.33 (37%) in r²SCAN+rVV10, 0.18 (21%) in optB88-vdW and 0.27 (30%) in RPBE. These are too few for a pass.", "A lower arrangement may exist. A fragment that is no step's reactant has seldom had such a start.", "Of 161 random states and tops on covered faces, a search twice as long from another seed found one lower by over 0.1 eV for 29 (18%), by 1.12 eV at most, and only a higher one for 25. It found one for 1 of the 2 that had none.", "In 14 random cases with no spin in the narrower cells, VASP's r²SCAN+rVV10 gave the saddles' heights over their two ends within 0.008 eV of this program's on average (1.0% of their mean size), and 0.04 eV at worst."], "outcome": "The top is a saddle that was converged on DFT's forces, with a negative curvature along its mode. DFT relaxations from its two sides gave the structures before and after it. Those could stop at 0.05 eV/Å, so either may be a shelf and no true minimum.", "top_above_the_reactants_eV": {"covered": {"r²SCAN+rVV10": 3.01, "optB88-vdW": 3.16, "RPBE": 3.36}}, "top_above_the_products_eV": {"covered": {"rev-vdW-DF2": 2.33, "r²SCAN+rVV10": 2.38, "optB88-vdW": 2.42, "RPBE": 2.9, "range": "0.57 eV, 23% of their mean size (0.09 eV without RPBE)"}}, "reaction_energy_eV": {"covered": {"r²SCAN+rVV10": 0.63, "optB88-vdW": 0.75, "RPBE": 0.46, "signs": "agree"}, "clean": {"rev-vdW-DF2": 0.56, "r²SCAN+rVV10": 0.51, "RPBE": 0.6}}, "rates": {"about": "By transition-state theory, at kT/h over the highest in free energy of the top and the two sides, with no tunnelling, diffusion or count of equivalent paths. Where two fragments meet, a constant is per site, and is to be multiplied by both coverages. The adsorbate's atoms vibrate harmonically on a rigid slab, with imaginary modes and those under 50 cm⁻¹ raised to that, which understates the entropy of what is loosely bound. They leave out the layer's own vibrations and the entropy of its arrangements.", "°C": [200, 300, 400], "forward": {"rev-vdW-DF2_zero_point_change_to_the_top_eV": 0.04, "rev-vdW-DF2_prefactor_over_the_top_at_300_°C_per_s": "2.5e+10", "log10_rate_constant_per_s": {"rev-vdW-DF2": [-21.5, -16.1, -12.3], "r²SCAN+rVV10": [-21.9, -16.4, -12.5], "optB88-vdW": [-23.5, -17.8, -13.7], "RPBE": [-25.7, -19.5, -15.2], "range": [4.2, 3.4, 2.9], "range_without_RPBE": [2.0, 1.7, 1.4]}}, "backward": {"rev-vdW-DF2_zero_point_change_to_the_top_eV": -0.04, "rev-vdW-DF2_prefactor_over_the_top_at_300_°C_per_s": "2.2e+11", "log10_rate_constant_per_s": {"rev-vdW-DF2": [-13.0, -8.8, -5.8], "r²SCAN+rVV10": [-13.5, -9.2, -6.1], "optB88-vdW": [-13.9, -9.5, -6.4], "RPBE": [-19.1, -13.8, -10.1], "range": [6.1, 5.0, 4.3], "range_without_RPBE": [0.9, 0.7, 0.6]}}}, "in_rev-vdW-DF2": {"apart": {"H2*": "it lies clear of the slab", "Cl*": "Cl to 2 Al", "HCl*": "it lies clear of the slab", "H*": "H to 1 Al and 2 Ti"}, "along_the_path": {"before": {"eV_against_the_top_on_the_structures_mesh": -1.34, "parting_H1–H2_Å": 0.75, "forming_H2–Cl3_Å": 4.79, "bonded": "Cl to 1 Al"}, "top": {"eV_against_the_top_on_the_structures_mesh": 0.0, "parting_H1–H2_Å": 1.44, "forming_H2–Cl3_Å": 1.36, "bonded": "H to 2 Al; Cl to 1 Al"}, "after": {"eV_against_the_top_on_the_structures_mesh": -0.23, "parting_H1–H2_Å": 2.36, "forming_H2–Cl3_Å": 1.37, "bonded": "H to 2 Al; Cl to 1 Al"}}, "at_the_top": {"bonds_to_the_slab_Å": {"H1–Al(s)": [1.71, 1.96], "Cl3–Al(s)": [2.62]}, "own_bonds_Å": {"H2–Cl3": 1.36}, "bader_charge_e": -0.83, "bader_charges_e": {"H1": -0.76, "H2": 0.33, "Cl3": -0.41}, "work_function_eV": {"the_layer_alone": 5.29, "with_it": 5.46}, "wavenumbers_cm-1": "141i 108 132 288 433 749 878 1381 2065", "to_the_nearest_spectators_Å": ["H1–Cl(l) 2.62", "H1–Cl(l) 2.68", "H1–Cl(l) 3.19"]}}, "doubts": ["Some of these results are doubtful; see the notes after them."], "notes_on_the_results": {"doubts": ["H2*, with the layer, moves an atom of the slab by about 1.93 Å, so it doesn't simply lie on the face as that was cut.", "Cl*, with the layer, moves an atom of the slab by about 1.92 Å, so it doesn't simply lie on the face as that was cut.", "HCl*, with the layer, moves an atom of the slab by about 2.02 Å, so it doesn't simply lie on the face as that was cut.", "H*, with the layer, moves an atom of the slab by about 1.86 Å, so it doesn't simply lie on the face as that was cut.", "The top, with the layer, moves an atom of the slab by about 1.97 Å, so it doesn't simply lie on the face as that was cut.", "The layer itself may not last. In rev-vdW-DF2 a structure of it in which one of the slab's atoms left its site lay 3.26 eV lower, and was set aside."]}, "run_times": ["a search for a fragment's layers with the learned potential PET-MAD (108 atoms): 5,760 s on 16 vCPUs (AMD EPYC).", "anneals by molecular dynamics, and relaxations with a learned potential, and not DFT (99 atoms): 120 s on one shared H100.", "relaxations with a learned potential, and not DFT (99 atoms): 4 s on one shared H100.", "rev-vdW-DF2 relaxation of a slab in our DFT code, 8 runs (99 atoms): 150 to 425 s each on 16 vCPUs (AMD EPYC, Intel Xeon).", "rev-vdW-DF2 single point on a slab in our DFT code, with a search for lower electronic states, 6 runs (99 to 102 atoms): 25 to 721 s each on 16 vCPUs (AMD EPYC, Intel Xeon).", "a search for a fragment's poses with the learned potential PET-MAD (86 atoms): 153 s on 16 vCPUs (Intel Xeon).", "a search for a step's saddles with the learned potential PET-MAD, 2 runs (87 to 102 atoms): 2,093 to 8,455 s each on 16 vCPUs (Intel Xeon).", "a search for a fragment's poses among spectators with the learned potential PET-MAD (101 atoms): 1,332 s on 16 vCPUs (Intel Xeon).", "rev-vdW-DF2 search for a saddle and its ends in our DFT code, with the learned potential PET-MAD choosing the steps (102 atoms): 827 s on 16 vCPUs (AMD EPYC).", "r²SCAN+rVV10 single point on a slab in our DFT code, with a search for lower electronic states, 3 runs (99 to 102 atoms): 283 to 461 s each on 16 vCPUs (Intel Xeon).", "optB88-vdW single point on a slab in our DFT code, with a search for lower electronic states, 3 runs (99 to 102 atoms): 95 to 120 s each on 16 vCPUs (Intel Xeon).", "RPBE single point on a slab in our DFT code, with a search for lower electronic states, 3 runs (99 to 102 atoms): 47 to 121 s each on 16 vCPUs (AMD EPYC, Intel Xeon).", "rev-vdW-DF2 force constants of an adsorbate by finite differences in our DFT code (102 atoms): 387 s on 16 vCPUs (Intel Xeon)."]}